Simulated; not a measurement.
{"formula": "Pu2OSeBr2", "space_group": "Pmc2_1", "property": "magnetic ground state among collinear orders", "method": {"name": "r²SCAN+rVV10", "program": "dft", "known_error": "On compounds of Ce, Yb and the actinides in our tests, it told rightly whether a magnet has a net moment or is an antiferromagnet in 29 of 41, and gave moments to 30 of 43 that have no magnetic order."}, "notes": ["The moments are spins alone, and a site's is that within a sphere whose radius is about 0.4 of its atom's shortest bond.", "A label such as Pu1 counts that element's sites, in the structure's order.", "A partly filled 5f shell has several states in r²SCAN, and a calculation can end in one that is up to 0.1 eV per atom above the lowest, with another gap and another ranking of the magnetic orders.", "The moments on plutonium are the spins alone, without the orbital moment, which opposes the spin and is usually as large or larger. The real moments on plutonium, and their order, may be quite different, or they may vanish. With five 5f electrons plutonium's real moment is about 1 μB at most, and with six it is zero, so a larger spin here doesn't mean a larger real moment.", "r²SCAN puts the filled 5f levels of plutonium too high and the empty ones too low, so the real gap may be much wider than r²SCAN's, as it was by 1.5 to 2 eV in our tests of three dioxides."], "caution": "Some of these results are doubtful; see the notes after them.", "structure": {"cell": {"a": 4.04, "b": 10.531, "c": 7.517}, "sites": [["Pu", "2a", 0, 0.0643, 0], ["Pu", "2b", 0.5, 0.2336, 0.4009], ["O", "2a", 0, 0.1264, 0.3531], ["Se", "2b", 0.5, 0.0698, 0.7073], ["Br", "2a", 0, 0.4018, 0.5553], ["Br", "2b", 0.5, 0.2903, 0.0307]], "relaxed_in": "r²SCAN+rVV10", "starting_structure": "a calculated one from the Alexandria database"}, "values": {"magnetic_order": "ferromagnetic", "kind_of_order_is_decided_in_this_method": false, "net_moment_μB_per_formula_unit": 10.0, "magnetisation_T": 0.73, "site_moments_μB": {"Pu1": 4.37, "Pu2": 4.39, "O": -0.08, "Se": -0.08, "Br1": -0.03, "Br2": -0.03}}, "ground_state": {"method": "r²SCAN+rVV10", "program": "dft", "energy_above_hull_meV_per_atom": 74}, "notes_on_the_results": {"notes": ["By their coarse meshes of k-points, the list's energies can be several meV off.", "The magnetic order is undecided, since the lowest states are too close to rank with confidence. One of them has opposed spins and no net moment, and the values are for another. The pairs that Se bridges at over 140° are Pu–Se–Pu at 5.68 Å (148°) and 6.19 Å (151°).", "This is the lowest state found from 24 collinear starts. The list's distances and energies, per Pu, are from rougher runs with fewer k-points, on the structure relaxed from parallel spins. With the full k-points, and relaxed only where that promised a gain, the best other state lies 0.1 meV per Pu higher. The list leaves out further states, from +11.3 up.", "Its bands and formation energy have no values with spin–orbit coupling, since the further runs for that didn't find the crystal's gap again, even without the coupling.", "The sizes of their spin moments in μB with the coupling, and in brackets without it, are: Pu 4.21 (4.38), net 9.70 (10.00) per formula unit."]}}